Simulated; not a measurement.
{"formula": "RhSnRuO6", "space_group": "P4_2nm", "property": "electronic permittivity and Born charges", "method": {"name": "HSE06 perturbation theory, with the ions held, on the structure from r²SCAN, in its magnetic order", "program": "dft", "known_error": "In our tests of HSE06 on 15 magnetic insulators, beside four in which it gave no value or didn't finish, the electronic permittivity was typically 6% from the measured one, and no crystal's mean error was much over 10%, except in two compounds of Eu, whose values were 20 and 51% too high, but no tested crystal had a moment on a 4d or 5d metal."}, "notes": ["HSE06, or a U, can also open a gap in a crystal that is really a metal, and an insulator's response then doesn't apply to it.", "The indices and the reflectance, at normal incidence, hold well below the gap and above the vibrations, and the polarisability is by Clausius and Mossotti's relation. A single permittivity is a mean over directions, and the single index and the reflectance follow from the mean electronic permittivity. The principal indices are listed lowest first, and the birefringence is their spread.", "Tensors have x along a and y in the plane of a and b, and a Born tensor is that of the atom at its site's listed position, with a row for each direction of the field. An element's sites are numbered in the structure's order.", "The structure's stability wasn't tested in HSE06.", "The remaining notes are on the crystal's structure and ground state.", "Without a U, r²SCAN can turn an insulating oxide or halide with moments into a metal.", "The magnetic orders were compared without spin–orbit coupling, which is strong on Ru, and can change which is lowest.", "r²SCAN can give a metal moments that are too large, or that the real one lacks, and can choose the wrong order."], "caution": "Some of these results are doubtful; see the notes after them.", "values": {"electronic_permittivity": 8.77, "refractive_index": 2.96, "principal_refractive_indices": [2.942, 2.97, 2.97], "birefringence": 0.027, "reflectance_below_the_gap": 0.245, "electronic_polarisability_Å3_per_formula_unit": 17.1, "electronic_permittivity_tensor": [[8.82, 0, 0], [0, 8.82, 0], [0, 0, 8.66]], "born_charges_e": [{"site": "Rh", "mean": 5.05, "tensor": [[5.2, -2.23, 0], [-2.23, 5.2, 0], [0, 0, 4.76]]}, {"site": "Sn", "mean": 5.0, "tensor": [[5.09, -0.19, 0], [-0.19, 5.09, 0], [0, 0, 4.82]]}, {"site": "Ru", "mean": 5.01, "tensor": [[5.01, -1.78, 0], [-1.78, 5.01, 0], [0, 0, 5.0]]}, {"site": "O1", "mean": -2.35, "tensor": [[-1.89, -0.6, -0.65], [-0.6, -1.89, -0.65], [-0.13, -0.13, -3.28]]}, {"site": "O2", "mean": -2.49, "tensor": [[-2.85, -1.77, 0.03], [-1.77, -2.85, 0.03], [0.49, 0.49, -1.78]]}, {"site": "O3", "mean": -2.69, "tensor": [[-2.91, -1.76, -0.75], [-1.76, -2.91, -0.75], [-0.47, -0.47, -2.23]]}]}, "structure": {"cell": {"a": 4.584, "c": 9.454}, "sites": [["Rh", "2a", 0, 0, 0], ["Sn", "2a", 0, 0, 0.3317], ["Ru", "2a", 0, 0, 0.6638], ["O", "4c", 0.1858, 0.1858, 0.8308], ["O", "4c", 0.1954, 0.1954, 0.5028], ["O", "4c", 0.1999, 0.1999, 0.1625]], "relaxed_in": "r²SCAN", "starting_structure": "a calculated one from the Alexandria database"}, "ground_state": {"method": "r²SCAN", "program": "dft", "energy_above_hull_meV_per_atom": 73, "magnetic_order": "ferrimagnetic"}, "notes_on_the_results": {"notes": ["The crystal has no gap in r²SCAN, and a separate run found one of 1.20 eV in HSE06. That gap is without spin–orbit coupling, which could narrow or close it.", "Where the gap without exact exchange is narrow or closed, as it is here, HSE06's electronic permittivity can be far off."]}, "run_times": {"this_property": ["HSE06 single point (18 atoms, 75 k-points, spin-polarised): 54 s on 16 vCPUs (AMD EPYC).", "HSE06 DFPT permittivity and Born charges with their ground state (18 atoms, 75 k-points, further k-points of its own for the field's response, spin-polarised): 14 min on 32 vCPUs (Intel Xeon).", "Together these used 7.6 vCPU-hours."]}}